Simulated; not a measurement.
{"formula": "CdIn2S4", "space_group": "Fd-3m", "property": "the gap and the moments in HISS, a hybrid with two range separations", "method": {"name": "a middle-range hybrid, starting from the crystal as relaxed in r²SCAN", "program": "dft", "run_in": "HISS", "in_general": "HISS has exact exchange only at middle range (Lucero et al., 2012). Spin–orbit coupling and zero-point motion are left out. Allowing for those, in our tests it usually beat HSE06 in main-group semiconductors above 1.5 eV (tetrahedral ones mostly within 0.3), copper and silver halides, and wide-gap ionic crystals, though there it stays too narrow. Narrower gaps were too wide, and transition-metal oxides' by up to 3 eV. The DFT code gives the levels and the moments, and our own scripts find the band edges among them.", "caveats": ["The authors of HISS fitted its three parameters partly to the band gaps of a small set of solids, and this crystal may have been among them.", "It is calculated as a normal spinel, with all the Cd on the tetrahedral sites. Real samples can be partly inverted."]}, "notes": ["The DFT code calculated the crystal as relaxed in r²SCAN, with no atom moved, in HISS, which has exact exchange only at middle range, on PBE: at most 36%, where two electrons are 0.8 Å apart, and none where they meet or are far apart."], "structure": {"origin_choice": 2, "cell": {"a": 10.918}, "sites": [["Cd", "8a", 0.125, 0.125, 0.125], ["In", "16d", 0.5, 0.5, 0.5], ["S", "32e", 0.2595, 0.2595, 0.2595]], "relaxed_in": "r²SCAN", "starting_structure": "a measured one from the Crystallography Open Database"}, "values": {"band_gap_by_HISS_in_eV": 2.76, "excess_of_the_least_direct_gap_over_the_band_gap_by_HISS_in_eV": 0.13}, "notes_on_the_results": {"notes": ["Band gap (HISS): 2.76 eV, indirect, from a point near k = (0.6, 0.6, 0) to Γ. The least direct gap is 2.88 eV, at Γ. r²SCAN's own gap is 1.77 eV, and its least direct gap is 1.89 eV. Here k is in the reciprocal axes of the conventional cell."]}, "run_times": {"this_calculation": ["HISS single point with band energies (14 atoms, 3×3×3 k-mesh, bands at 4 k-points): 54 s on 16 vCPUs (AMD EPYC)."]}}